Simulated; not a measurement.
{"subject": "A step of wet etching: the Si–O bond of Si(OH)₃–OAs(OH)₂, attacked in water by HF₂⁻ with NH₄⁺, with 3 further water molecules", "context": "The cluster is a free molecule that stands for one site of arsenic-doped oxide, with no lattice to hold it. The etchant is met in buffered HF. Clusters and etchants are crossed systematically, so this needn't be a workable etch, and one step's rate isn't a film's etch rate.", "cluster_smiles": "O[As](O)[O:2][Si:1](O)(O)O", "etchant_smiles": "[F-:3].F.[NH4+]", "numbered_atoms": "1 is the centre, 2 leaves it, and 3 or an atom like it attacks. Protons on N, O, S and halogens are free to move, so the names are of the starting forms.", "total_charge": 0, "method": {"search": "A learned potential (OrbMol-v2), with a correction for the solvent that we fitted to DFT, searched at random for the complexes, intermediates and saddles, with protons passing directly or by way of the other molecules. It kept only paths on which the named etchant breaks the named bond, though a water may bind the centre too, and which leave the cluster's other bonds whole. So an attack by another of the molecules, on another bond or on a capping group may be faster. Most of that search ran on a quicker network that we taught to copy the potential, which then refined the lowest. All structures are closed shells, so no path by way of radicals, or of the solid's own electrons and holes, was searched.", "structures_and_vibrations": "B3LYP-D4 in PySCF, in a C-PCM continuum of water with SMD's radii (but at least 2 Å for metals), then converged the lowest candidates, followed each saddle downhill to both its ends by relaxations in short steps, and gave the vibrations, by differences of its forces. Its basis is def2-SVP on H to F, and def2-TZVP on heavier atoms without the main groups' f functions, with diffuse functions on N, chalcogens and halogens. Every structure, vibration and energy here is from DFT or beyond. ", "energies": "Final energies are single points by PySCF, in the def2-TZVPD basis with density fitting, in SMD's continuum of water at 25 °C, with SMD18's radii for Br and I and at least 2 Å for each metal. Elements past Kr have def2's scalar-relativistic core potentials, and there is no other relativity, no spin–orbit coupling and no counterpoise correction. The second continuum is C-PCM, with 1.2 times the van der Waals radii (1.32 Å for H, and at least 2.4 Å for metals) and no surface tensions. The values in a vacuum are on the same structures. There most ions with two or more negative charges don't bind their last electrons, which only the basis holds in. CCSD(T) is a composite estimate of its basis limit in a vacuum, with ωB97M-V's solvation energy added: Hartree–Fock in quadruple zeta, MP2's correlation extrapolated from triple and quadruple zeta (both by PySCF), and Psi4's DLPNO-CCSD(T) less its local MP2 in triple zeta, with its normal cut-offs, but for a tight one on pairs and looser ones on triples. The bases are jun-cc-pV(n+d)Z for H, B to F and Al to Cl, cc-pwCVnZ for the d block, and aug-cc-pwCVnZ less its highest diffuse shell for the heavier p block, with core potentials from Cu on. The d block's outer cores and the heavier p block's d shells are correlated, and other cores are frozen. On 14 small reactions of ours, the local approximation was 0.014 eV (0.6% of their mean size) from canonical CCSD(T) on average, and at most 0.04 eV (3%), and bound every complex a little too weakly.", "charges_and_bond_orders": "Charges, Wiberg's bond orders (both in intrinsic atomic orbitals) and frontier levels are ωB97M-V's in SMD. Atoms are numbered by their lines in that point's own structure, and angles are in degrees.", "free_energies": "A free energy adds to each method's energy the zero-point and thermal terms of a rigid rotor and harmonic oscillator, with Grimme's free-rotor entropy for soft modes, at 1 mol/L. Each state is the lowest arrangement that was found for it, with no symmetry number or entropy of conformers, so values are for one bond. Changes of conformer and of hydrogen bonds, the moves of protons away from an intermediate's centre or within the reactants' and products' complexes, and a metal's uptake of water are all taken to be fast.", "barriers_and_rates": "The barrier is the largest rise in free energy along the path, from the separate reactants, their complex, or any intermediate that is reached before that rise's top. B3LYP-D4, with estimated thermal terms, judges which minima off the path are so reached. But where such a minimum seemed deep enough to raise the barrier, and its way in lay within about 30 kJ/mol of that top, ωB97M-V at 25 °C settles it for all methods. Every method's barrier is along the path that is lowest by ωB97M-V, which needn't be its own lowest. Rates are Eyring's, with no tunnelling or recrossing. The continuum is that of pure water at 25 °C at every temperature, which is a rough stand-in for a hot or concentrated bath, and its own entropy is counted in the energy. Bringing molecules together costs a gas's entropy here, so a barrier from the separate reactants probably grows too fast with temperature, by roughly 15 kJ/mol in 100 K, and these rates give no reliable activation energy."}, "known_errors": "These calculations missed their check against measurements, in every method. On 31 measured rates of molecules in water, ωB97M-V's barriers are 13 kJ/mol (17%) off on average, which is over a hundredfold in rate. It orders 49 of 53 clearly different pairs of molecules' rates rightly, but its differences are about as far off as the measured ones are large. Against 19 etch rates of Si, Ge and their compounds, each taken as one site's barrier, it's 27 kJ/mol (30%) off, and orders only 16 of 21 clear pairs rightly, so it doesn't predict selectivities. Its 22 activation energies are 30 kJ/mol (51%) too low on average. No molecule tested an oxidation, fluoride's attack on Si, or any bond of Si or Ge but Si–O, and nothing tested HfO₂, ZrO₂, a low-k film or any III–V compound but AlN. For Si–O bonds, ωB97M-V's barriers are 13 kJ/mol (19%) too high on average for four methylsiloxanes with H₃O⁺ and OH⁻, but 30 (30%) too low against six etch rates of silica. In our own tests, three new searches in place of the one, with an earlier and less thorough way of following them up, moved 102 barriers by 4 kJ/mol (6%) on average, 13 of them by over 10, and by at most 26. Converging and vibrating the structures again in a triple-zeta basis on every atom moved 21 smaller cases' barriers by 1.2 kJ/mol (1.4%) on average, and by at most 4. The forces leave out the grid's response. Adding it, on a finer grid, moved 34 structures' free energies by 0.3 kJ/mol on average (0.4% of a typical barrier), and by at most 3.", "separate_reactants": {"about": "The zero of every level is the cluster alone at 1 mol/L, and the etchant together with its waters at 1 mol/L, each in the continuum. That leaves out the coming together of HF₂⁻ and NH₄⁺ from a dilute bath, whose free energy is +11 kJ/mol by ωB97M-V at 1 mol/L, from three waters round each.", "cluster": {"centre": "Si5", "centre's_charge": 1.93, "centre's_neighbours": [{"atoms": "Si5–O4", "group": "O(As), which leaves", "length_ang": 1.64, "bond_order": 0.74, "charge": -0.97, "hydrogen_bonds_accepted": 0}, {"atoms": "Si5–O6", "group": "OH", "length_ang": 1.634, "bond_order": 0.75, "charge": -0.92, "hydrogen_bonds_accepted": 0, "angle_from_the_leaving_atom": 111}, {"atoms": "Si5–O7", "group": "OH", "length_ang": 1.636, "bond_order": 0.74, "charge": -0.92, "hydrogen_bonds_accepted": 0, "angle_from_the_leaving_atom": 112}, {"atoms": "Si5–O8", "group": "OH", "length_ang": 1.639, "bond_order": 0.75, "charge": -0.94, "hydrogen_bonds_accepted": 0, "angle_from_the_leaving_atom": 108}], "highest_filled_eV": -10.252, "lowest_empty_eV": 0.739}, "etchant_with_its_waters": {"molecules": "HF₂⁻ + NH₄⁺ + 3 H₂O", "highest_filled_eV": -11.541}}, "mechanism": "associative: the centre takes a new group, and the bond breaks afterwards", "lowest_path_found": [{"point": "the reactants' complex", "molecules": "AsSiH₅O₆ + 2 F⁻ + NH₄⁺ + H₃O⁺ + 2 H₂O", "free_energy_at_25_C_kJ_per_mol": {"PBE0-D3(BJ)": 7.3, "r²SCAN-D4": 2.8, "LC-ωPBE-D3(BJ)": 16.6, "ωB97M-V in C-PCM": 22.0}, "energy_without_thermal_terms_by_ωB97M-V_kJ_per_mol": -54.0, "centre": "Si5", "centre's_charge": 1.92, "centre's_neighbours": [{"atoms": "Si5–O4", "group": "O(As), which leaves", "length_ang": 1.628, "bond_order": 0.75, "charge": -0.97, "hydrogen_bonds_accepted": 0}, {"atoms": "Si5–O6", "group": "OH", "length_ang": 1.642, "bond_order": 0.73, "charge": -0.92, "hydrogen_bonds_accepted": 1, "angle_from_the_leaving_atom": 112}, {"atoms": "Si5–O7", "group": "OH", "length_ang": 1.625, "bond_order": 0.78, "charge": -0.96, "hydrogen_bonds_accepted": 0, "angle_from_the_leaving_atom": 108}, {"atoms": "Si5–O8", "group": "OH", "length_ang": 1.642, "bond_order": 0.74, "charge": -0.92, "hydrogen_bonds_accepted": 0, "angle_from_the_leaving_atom": 107}]}, {"point": "saddle 1", "what": "Between the two ends of its descents, Si5–F9 forms.", "unstable_mode_per_cm": "163i", "that_mode_mostly_changes": ["Si5–F9"], "free_energy_at_25_C_kJ_per_mol": {"ωB97M-V": 45.4, "PBE0-D3(BJ)": 42.3, "r²SCAN-D4": 30.8, "LC-ωPBE-D3(BJ)": 45.5, "ωB97M-V in C-PCM": 45.1}, "energy_without_thermal_terms_by_ωB97M-V_kJ_per_mol": -33.0, "centre": "Si5", "centre's_charge": 1.89, "centre's_neighbours": [{"atoms": "Si5–O4", "group": "O(As), which leaves", "length_ang": 1.646, "bond_order": 0.71, "charge": -0.97, "hydrogen_bonds_accepted": 0}, {"atoms": "Si5–O6", "group": "OH", "length_ang": 1.653, "bond_order": 0.74, "charge": -0.92, "hydrogen_bonds_accepted": 0, "angle_from_the_leaving_atom": 119}, {"atoms": "Si5–O7", "group": "OH", "length_ang": 1.68, "bond_order": 0.66, "charge": -0.94, "hydrogen_bonds_accepted": 0, "angle_from_the_leaving_atom": 98}, {"atoms": "Si5–O8", "group": "OH", "length_ang": 1.666, "bond_order": 0.69, "charge": -0.89, "hydrogen_bonds_accepted": 1, "angle_from_the_leaving_atom": 116}, {"atoms": "Si5–F9", "group": "F", "length_ang": 2.188, "bond_order": 0.22, "charge": -0.66, "hydrogen_bonds_accepted": 2, "angle_from_the_leaving_atom": 82}]}, {"point": "intermediate 1", "what": "an adduct", "molecules": "AsSiH₅O₆F⁻ + HF + NH₄⁺ + 3 H₂O", "free_energy_at_25_C_kJ_per_mol": {"ωB97M-V": 25.6, "PBE0-D3(BJ)": 23.9, "r²SCAN-D4": 15.7, "LC-ωPBE-D3(BJ)": 28.8, "ωB97M-V in C-PCM": 21.0}, "energy_without_thermal_terms_by_ωB97M-V_kJ_per_mol": -49.6, "centre": "Si5", "centre's_charge": 1.89, "centre's_neighbours": [{"atoms": "Si5–O4", "group": "O(As), which leaves", "length_ang": 1.664, "bond_order": 0.69, "charge": -0.97, "hydrogen_bonds_accepted": 0}, {"atoms": "Si5–O6", "group": "OH", "length_ang": 1.682, "bond_order": 0.68, "charge": -0.89, "hydrogen_bonds_accepted": 1, "angle_from_the_leaving_atom": 117}, {"atoms": "Si5–O7", "group": "OH", "length_ang": 1.81, "bond_order": 0.48, "charge": -0.8, "hydrogen_bonds_accepted": 1, "angle_from_the_leaving_atom": 88}, {"atoms": "Si5–O8", "group": "OH", "length_ang": 1.672, "bond_order": 0.71, "charge": -0.92, "hydrogen_bonds_accepted": 0, "angle_from_the_leaving_atom": 123}, {"atoms": "Si5–F9", "group": "F", "length_ang": 1.745, "bond_order": 0.46, "charge": -0.62, "hydrogen_bonds_accepted": 1, "angle_from_the_leaving_atom": 92}]}, {"point": "saddle 2", "what": "Between the two ends of its descents, H29 moves from O14 to O4.", "unstable_mode_per_cm": "644i", "that_mode_mostly_changes": ["O4–H29", "O14–H29"], "free_energy_at_25_C_kJ_per_mol": {"ωB97M-V": 39.8, "PBE0-D3(BJ)": 36.7, "r²SCAN-D4": 24.7, "LC-ωPBE-D3(BJ)": 37.5, "ωB97M-V in C-PCM": 35.9}, "energy_without_thermal_terms_by_ωB97M-V_kJ_per_mol": -39.5, "centre": "Si5", "centre's_charge": 1.9, "centre's_neighbours": [{"atoms": "Si5–O4", "group": "O(As), which leaves", "length_ang": 1.789, "bond_order": 0.48, "charge": -0.86, "hydrogen_bonds_accepted": 1}, {"atoms": "Si5–O6", "group": "OH", "length_ang": 1.672, "bond_order": 0.7, "charge": -0.91, "hydrogen_bonds_accepted": 0, "angle_from_the_leaving_atom": 89}, {"atoms": "Si5–O7", "group": "OH", "length_ang": 1.681, "bond_order": 0.68, "charge": -0.89, "hydrogen_bonds_accepted": 1, "angle_from_the_leaving_atom": 89}, {"atoms": "Si5–O8", "group": "OH", "length_ang": 1.685, "bond_order": 0.67, "charge": -0.89, "hydrogen_bonds_accepted": 1, "angle_from_the_leaving_atom": 88}, {"atoms": "Si5–F9", "group": "F", "length_ang": 1.728, "bond_order": 0.49, "charge": -0.65, "hydrogen_bonds_accepted": 0, "angle_from_the_leaving_atom": 179}], "other_changing_bonds": [{"atoms": "O4–H29", "length_ang": 1.224, "bond_order": 0.4}, {"atoms": "O14–H29", "length_ang": 1.193, "bond_order": 0.43}]}, {"point": "intermediate 2", "what": "an adduct", "molecules": "AsSiH₆O₆F + F⁻ + NH₄⁺ + 3 H₂O", "free_energy_at_25_C_kJ_per_mol": {"ωB97M-V": 37.2, "PBE0-D3(BJ)": 38.3, "r²SCAN-D4": 28.4, "LC-ωPBE-D3(BJ)": 38.4, "ωB97M-V in C-PCM": 34.5}, "energy_without_thermal_terms_by_ωB97M-V_kJ_per_mol": -48.3, "centre": "Si5", "centre's_charge": 1.91, "centre's_neighbours": [{"atoms": "Si5–O4", "group": "OH(As), which leaves", "length_ang": 1.83, "bond_order": 0.43, "charge": -0.79, "hydrogen_bonds_accepted": 0}, {"atoms": "Si5–O6", "group": "OH", "length_ang": 1.665, "bond_order": 0.71, "charge": -0.91, "hydrogen_bonds_accepted": 0, "angle_from_the_leaving_atom": 87}, {"atoms": "Si5–O7", "group": "OH", "length_ang": 1.675, "bond_order": 0.69, "charge": -0.89, "hydrogen_bonds_accepted": 1, "angle_from_the_leaving_atom": 88}, {"atoms": "Si5–O8", "group": "OH", "length_ang": 1.678, "bond_order": 0.68, "charge": -0.89, "hydrogen_bonds_accepted": 1, "angle_from_the_leaving_atom": 87}, {"atoms": "Si5–F9", "group": "F", "length_ang": 1.711, "bond_order": 0.51, "charge": -0.65, "hydrogen_bonds_accepted": 0, "angle_from_the_leaving_atom": 179}]}, {"point": "saddle 3", "what": "Between the two ends of its descents, Si5–O4 breaks.", "unstable_mode_per_cm": "108i", "that_mode_mostly_changes": ["O4–Si5"], "free_energy_at_25_C_kJ_per_mol": {"ωB97M-V": 27.1, "PBE0-D3(BJ)": 33.4, "r²SCAN-D4": 23.3, "LC-ωPBE-D3(BJ)": 33.3, "ωB97M-V in C-PCM": 35.5}, "energy_without_thermal_terms_by_ωB97M-V_kJ_per_mol": -50.2, "note": "By ωB97M-V, with the thermal terms, it lies under a neighbouring minimum, and so is no barrier from that side.", "centre": "Si5", "centre's_charge": 1.94, "centre's_neighbours": [{"atoms": "Si5–O4", "group": "OH(As), which leaves", "length_ang": 2.217, "bond_order": 0.23, "charge": -0.79, "hydrogen_bonds_accepted": 0}, {"atoms": "Si5–O6", "group": "OH", "length_ang": 1.642, "bond_order": 0.75, "charge": -0.93, "hydrogen_bonds_accepted": 0, "angle_from_the_leaving_atom": 84}, {"atoms": "Si5–O7", "group": "OH", "length_ang": 1.638, "bond_order": 0.76, "charge": -0.93, "hydrogen_bonds_accepted": 0, "angle_from_the_leaving_atom": 86}, {"atoms": "Si5–O8", "group": "OH", "length_ang": 1.656, "bond_order": 0.72, "charge": -0.92, "hydrogen_bonds_accepted": 0, "angle_from_the_leaving_atom": 80}, {"atoms": "Si5–F10", "group": "F", "length_ang": 1.657, "bond_order": 0.55, "charge": -0.63, "hydrogen_bonds_accepted": 0, "angle_from_the_leaving_atom": 177}]}, {"point": "the products' complex", "molecules": "SiH₃O₃F + AsH₃O₃ + F⁻ + NH₄⁺ + 3 H₂O", "free_energy_at_25_C_kJ_per_mol": {"ωB97M-V": 0.7, "PBE0-D3(BJ)": -7.3, "r²SCAN-D4": -12.1, "LC-ωPBE-D3(BJ)": 2.0, "ωB97M-V in C-PCM": 0.2}, "energy_without_thermal_terms_by_ωB97M-V_kJ_per_mol": -71.1, "centre": "Si5", "centre's_charge": 1.99, "centre's_neighbours": [{"atoms": "Si5–O4", "group": "OH(As), which leaves", "length_ang": 3.592, "bond_order": 0, "charge": -0.82, "hydrogen_bonds_accepted": 1}, {"atoms": "Si5–O6", "group": "OH", "length_ang": 1.622, "bond_order": 0.78, "charge": -0.94, "hydrogen_bonds_accepted": 0}, {"atoms": "Si5–O7", "group": "OH", "length_ang": 1.63, "bond_order": 0.75, "charge": -0.93, "hydrogen_bonds_accepted": 1}, {"atoms": "Si5–O8", "group": "OH", "length_ang": 1.618, "bond_order": 0.79, "charge": -0.95, "hydrogen_bonds_accepted": 0}, {"atoms": "Si5–F10", "group": "F", "length_ang": 1.611, "bond_order": 0.61, "charge": -0.59, "hydrogen_bonds_accepted": 0}]}], "barrier": {"at_25_C_kJ_per_mol": {"ωB97M-V": 45.4, "PBE0-D3(BJ)": 42.3, "r²SCAN-D4": 30.8, "LC-ωPBE-D3(BJ)": 45.5, "ωB97M-V in C-PCM": 45.1}, "range_over_the_methods_kJ_per_mol": 14.7, "that_range_as_percent_of_ωB97M-V's_barrier": 32, "by_ωB97M-V_it_runs": "from the separate reactants to saddle 1", "its_parts_by_ωB97M-V_kJ_per_mol": {"energy_in_a_vacuum": -89.8, "the_continuum": 56.8, "zero_point_energy": 16.7, "thermal_enthalpy": -6.1, "minus_T_times_entropy": 67.8}, "the_same_rise_by_the_structures'_B3LYP-D4_kJ_per_mol": 41.9}, "rates": [{"celsius": 25, "barrier_by_ωB97M-V_kJ_per_mol": 45.4, "log10_of_the_rate_per_second_with_1_mol_per_L_of_etchant_with_its_parts_together": {"ωB97M-V": 4.8, "PBE0-D3(BJ)": 5.4, "r²SCAN-D4": 7.4, "LC-ωPBE-D3(BJ)": 4.8, "ωB97M-V in C-PCM": 4.9}}, {"celsius": 80, "barrier_by_ωB97M-V_kJ_per_mol": 58.0, "log10_of_the_rate_per_second_with_1_mol_per_L_of_etchant_with_its_parts_together": {"ωB97M-V": 4.3, "PBE0-D3(BJ)": 4.7, "r²SCAN-D4": 6.5, "LC-ωPBE-D3(BJ)": 4.3, "ωB97M-V in C-PCM": 4.3}}], "net_reaction": {"about": "That bond's reaction with the neutral reagent, between separate molecules in the continuum with no explicit water, each at 1 mol/L but for water, which is pure. Against eight measured equilibria, ωB97M-V's net reactions are 28 kJ/mol (109%) too favourable for the four in which HF replaces a borate's OH, and 6 (47%) off on average for the rest. Against the NBS tables (Wagman et al., J. Phys. Chem. Ref. Data 11, Suppl. 2, 1982), ωB97M-V in SMD hydrates a lone HF 14 kJ/mol (43%) too weakly, and a water 4 kJ/mol (16%) too strongly, which by itself makes the side with HF too high.", "smiles": "F + O[As](O)O[Si](O)(O)O >> O[As](O)O + O[Si](O)(O)F", "free_energy_at_25_C_kJ_per_mol": {"ωB97M-V": -41.3, "PBE0-D3(BJ)": -40.8, "r²SCAN-D4": -45.8, "LC-ωPBE-D3(BJ)": -39.8, "CCSD(T)": -42.5, "ωB97M-V in C-PCM": -38.4}, "energy_without_thermal_terms_by_ωB97M-V_kJ_per_mol": -22.5}, "starts_in_the_search": 10683, "series": ["Si(OH)₃ bound to a glass's dopant through O, in which what changes is the group that leaves", "Si(OH)₃–OAs(OH)₂ with each etchant"], "structures_ang": {"the separate cluster": ["O 0.049 -1.047 -2.097", "As 0.842 -1.771 -0.640", "O -0.822 -2.113 0.030", "O 1.119 -0.210 0.265", "Si 0.146 1.075 0.567", "O 0.611 1.853 1.927", "O 0.305 2.257 -0.554", "O -1.400 0.542 0.675", "H 0.718 -0.869 -2.780", "H -0.749 -2.707 0.797", "H 0.531 1.386 2.773", "H 0.147 2.025 -1.481", "H -1.497 -0.423 0.518"], "the reactants' complex": ["O -1.564 -1.653 1.629", "As -0.448 -2.898 0.863", "O -1.389 -3.069 -0.644", "O 0.762 -1.731 0.177", "Si 1.859 -0.597 0.578", "O 1.242 0.534 1.595", "O 2.434 0.065 -0.790", "O 3.062 -1.351 1.403", "F 0.831 0.294 -2.755", "F -0.552 2.107 0.627", "N 0.234 2.729 -1.876", "O -2.136 0.344 0.108", "O -0.265 -0.461 3.683", "O -1.410 -0.725 -2.126", "H -1.157 -1.306 2.471", "H -1.398 -2.240 -1.189", "H 0.578 1.187 1.226", "H 1.818 0.130 -1.584", "H 3.737 -0.810 1.839", "H -1.466 1.125 0.340", "H 0.476 1.795 -2.311", "H -0.067 2.567 -0.883", "H 1.053 3.344 -1.895", "H -0.524 3.176 -2.401", "H -1.931 -0.433 0.743", "H -1.891 -0.008 -0.816", "H 0.267 -1.043 4.247", "H 0.373 -0.067 3.042", "H -2.008 -0.657 -2.885", "H -0.519 -0.348 -2.418"], "saddle 1": ["O 1.056 2.933 0.633", "As 2.003 1.566 1.266", "O 0.898 1.209 2.704", "O 1.276 0.321 0.163", "Si 1.573 -1.297 0.099", "O 2.578 -1.880 -1.076", "O 2.603 -1.411 1.422", "O 0.349 -2.284 0.649", "F 0.243 -1.174 -1.633", "F -1.347 2.445 -0.244", "N 0.020 1.408 -2.350", "O -2.536 0.493 0.534", "O -1.124 -0.599 2.384", "O -2.359 -1.114 -1.485", "H 0.118 2.710 0.367", "H 1.448 0.931 3.456", "H 2.142 -1.926 -1.941", "H 2.967 -2.286 1.614", "H -0.331 -2.466 -0.016", "H -2.513 -0.166 -0.245", "H -0.551 1.861 -1.598", "H 0.162 0.397 -2.101", "H -0.457 1.487 -3.254", "H 0.929 1.875 -2.410", "H -2.016 1.362 0.212", "H -1.992 0.064 1.294", "H -0.412 0.068 2.554", "H -0.661 -1.313 1.893", "H -1.372 -1.209 -1.579", "H -2.696 -2.006 -1.313"], "intermediate 1": ["O 0.358 -0.787 -2.209", "As -0.358 -2.061 -1.135", "O -2.027 -1.578 -1.690", "O -0.446 -1.107 0.396", "Si 0.608 -1.036 1.682", "O 1.523 0.365 1.852", "O -0.750 -0.379 2.683", "O 0.761 -2.268 2.802", "F 1.909 -1.721 0.743", "F -2.335 1.207 1.992", "N -2.593 1.062 -0.739", "O 2.352 1.831 -0.383", "O 3.000 -0.613 -1.534", "O -0.079 1.864 -1.813", "H 1.347 -0.779 -2.087", "H -2.658 -2.285 -1.471", "H 1.101 1.043 2.400", "H -0.591 -0.323 3.636", "H 1.494 -2.872 2.614", "H -1.573 0.462 2.321", "H -2.539 0.069 -1.046", "H -2.556 1.114 0.302", "H -1.763 1.549 -1.136", "H -3.455 1.493 -1.084", "H 1.513 1.970 -0.874", "H 2.078 1.342 0.426", "H 2.901 0.319 -1.223", "H 2.800 -1.123 -0.724", "H -0.069 2.337 -2.659", "H 0.048 0.906 -2.040"], "saddle 2": ["O -1.945 -1.282 -1.027", "As -0.942 -1.745 0.411", "O -2.097 -1.345 1.724", "O 0.047 -0.180 0.446", "Si 1.184 0.351 1.720", "O 1.081 -1.171 2.404", "O 0.109 1.577 2.131", "O 2.313 0.649 0.505", "F 2.298 0.876 2.933", "F -2.877 1.180 -0.952", "N 2.232 -1.224 -1.566", "O -2.616 1.307 1.673", "O -0.141 -0.653 -2.995", "O -0.446 1.448 -1.271", "H -2.379 -0.383 -0.950", "H -2.356 -0.378 1.728", "H 1.594 -1.287 3.216", "H 0.418 2.155 2.843", "H 3.160 0.998 0.821", "H -1.475 1.454 -1.206", "H 3.078 -1.244 -2.145", "H 2.119 -2.138 -1.113", "H 1.397 -1.036 -2.164", "H 2.317 -0.486 -0.827", "H -1.662 1.507 1.813", "H -2.749 1.348 0.692", "H -0.366 -0.886 -3.908", "H -0.860 -1.015 -2.419", "H -0.182 0.653 -0.420", "H -0.253 0.950 -2.098"], "intermediate 2": ["O -1.961 -1.244 -1.030", "As -0.998 -1.771 0.388", "O -2.099 -1.341 1.722", "O 0.067 -0.188 0.443", "Si 1.223 0.365 1.750", "O 1.076 -1.167 2.386", "O 0.129 1.576 2.127", "O 2.334 0.655 0.527", "F 2.314 0.866 2.968", "F -2.950 1.103 -0.909", "N 2.228 -1.212 -1.574", "O -2.611 1.281 1.673", "O -0.134 -0.684 -3.011", "O -0.460 1.590 -1.345", "H -2.403 -0.333 -0.941", "H -2.362 -0.371 1.724", "H 1.568 -1.322 3.204", "H 0.418 2.173 2.833", "H 3.185 1.008 0.825", "H -1.454 1.530 -1.255", "H 3.063 -1.225 -2.168", "H 2.129 -2.127 -1.120", "H 1.378 -1.028 -2.158", "H 2.324 -0.477 -0.836", "H -1.661 1.499 1.802", "H -2.759 1.309 0.690", "H -0.321 -1.065 -3.881", "H -0.855 -0.992 -2.408", "H -0.145 0.516 -0.274", "H -0.263 1.079 -2.154"], "saddle 3": ["O -2.071 -1.243 0.906", "As -1.269 -0.139 2.077", "O -0.246 -1.435 2.867", "O 0.030 0.464 0.943", "Si 0.749 2.497 0.429", "O 2.005 1.691 -0.254", "O -0.641 2.652 -0.422", "O 0.675 2.634 2.078", "F 1.506 -0.954 -0.656", "F 1.327 4.018 0.118", "N -0.015 -0.106 -2.729", "O -0.340 -2.875 -0.363", "O 2.333 -1.936 1.765", "O -2.293 0.553 -1.200", "H -1.436 -1.877 0.459", "H -0.151 -1.225 3.812", "H 1.950 0.722 -0.398", "H -1.217 1.873 -0.582", "H 0.911 3.514 2.408", "H 0.463 -0.233 0.382", "H -0.924 0.127 -2.270", "H 0.647 -0.462 -1.996", "H -0.159 -0.820 -3.450", "H 0.374 0.737 -3.166", "H 0.398 -2.245 -0.543", "H -0.679 -3.125 -1.235", "H 2.177 -1.613 0.853", "H 1.467 -1.789 2.199", "H -3.185 0.729 -1.534", "H -2.384 -0.133 -0.498"], "the products' complex": ["O -1.524 -1.422 0.384", "As -0.776 -1.987 1.933", "O 0.227 -3.355 1.241", "O 0.631 -0.866 2.047", "Si 0.303 2.538 0.949", "O 0.052 1.730 2.333", "O -0.993 2.489 -0.037", "O 1.659 2.138 0.163", "F 2.131 -0.367 -0.036", "F 0.498 4.082 1.367", "N -0.574 1.488 -2.640", "O 2.766 -3.004 0.060", "O 0.222 -0.991 -1.646", "O -2.972 0.879 0.538", "H -0.877 -1.319 -0.368", "H -0.279 -4.185 1.267", "H 0.223 0.748 2.320", "H -1.785 1.923 0.230", "H 1.886 1.165 0.054", "H 1.197 -0.788 1.226", "H -1.425 1.461 -3.211", "H 0.164 1.975 -3.159", "H -0.764 1.985 -1.741", "H -0.266 0.514 -2.406", "H 1.908 -3.252 0.464", "H 2.684 -2.029 -0.023", "H 1.028 -0.780 -1.093", "H 0.457 -1.760 -2.187", "H -3.310 0.974 1.442", "H -2.492 0.011 0.528"]}, "run_times": ["search by a learned potential (OrbMol-v2) plus a model of solvation (30 atoms): 827 s on 32 vCPUs (AMD EPYC).", "convergence of saddles, with the descents to their ends, by B3LYP-D4 in C-PCM water, in PySCF, 3 runs (30 atoms): 879 to 1,089 s each on 16 vCPUs (AMD EPYC, Intel Xeon).", "relaxation of the lowest candidates by B3LYP-D4 in C-PCM water, in PySCF, 5 runs (30 atoms): 71 to 757 s each on 16 vCPUs (AMD EPYC, Intel Xeon).", "vibrations by B3LYP-D4 in C-PCM water, in PySCF, 7 runs (30 atoms): 969 to 1,579 s each on 32 vCPUs (AMD EPYC, Intel Xeon).", "search by a learned potential (OrbMol-v2) plus a model of solvation, 2 runs (13 to 17 atoms): 99 to 483 s each on 16 vCPUs (AMD EPYC, Intel Xeon).", "relaxation of the lowest candidates by B3LYP-D4 in C-PCM water, in PySCF, 5 runs (2 to 17 atoms): 12 to 350 s each on 4 vCPUs (AMD EPYC).", "vibrations by B3LYP-D4 in C-PCM water, in PySCF, 2 runs (13 to 17 atoms): 161 to 223 s each on 16 vCPUs (AMD EPYC).", "search by a learned potential (OrbMol-v2) plus a model of solvation, 3 runs (2 to 8 atoms): 11 to 149 s each on 4 vCPUs (AMD EPYC).", "vibrations by B3LYP-D4 in C-PCM water, in PySCF, 3 runs (2 to 8 atoms): 7 to 67 s each on 4 vCPUs (AMD EPYC).", "def2-TZVPD single points in PySCF, in four functionals in SMD water, and in ωB97M-V also in C-PCM and a vacuum, 7 runs (30 atoms): 955 to 1,339 s each on 8 vCPUs (AMD EPYC, Intel Xeon).", "def2-TZVPD single points in PySCF, in four functionals in SMD water, and in ωB97M-V also in C-PCM and a vacuum, 5 runs (2 to 17 atoms): 11 to 234 s each on 4 vCPUs (AMD EPYC)."]}